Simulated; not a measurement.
{"material": "amorphous AlN", "defect": "Sn in place of Al", "method": "These results are calculated by density functional theory, in the hybrid HSE06 unless a key names another functional. The film is modelled by 6 periodic cells, with no surface, which were chosen from 12 for a low energy and a wide gap. First the learned potential PET-MAD-S 1.6 quenched them from the melt at about 100 K/ps, with springs to keep hot anions from pairing. r²SCAN then aged each by keeping whichever of over 100 local disturbances lowered it, and r²SCAN+rVV10 relaxed it to zero stress. Plain r²SCAN then relaxed its atoms once more. Each site is a random Al atom of a cell. The film only relaxes about the defect, and isn't melted or annealed with it, so an impurity that was there during growth may be bonded otherwise. Our plane-wave PAW DFT code relaxed each charge at fixed volume and spin, first in r²SCAN (500 eV) from distorted starts and from the neighbouring charges' structures, and then in HSE06 (450 eV) from the best of those, at the k-point (¼, ¼, ¼), with Γ too for the band edges. Spin–orbit coupling and zero-point motion are left out. Charged cells have Kumagai and Oba's correction, and vertical levels that of Gake et al., both in our own code, with the film's dielectric constants from perturbation theory in r²SCAN, at Γ in one to three of its cells.", "known_error": "In our tests, mostly on vacancies, H and main-group guests in oxides and nitrides, a site's thermodynamic level in HSE06 moved by 0.05 eV in VASP at the same structures (root mean square), by 0.2 in a cell four times as large, and by 0.2 with 60% more starts, which moved a mean of six sites by 0.1. Most hardly moved, and a few by 1 eV or more. Those starts moved HSE06's vertical levels by 0.4 eV, and formation energies in both HSE06 and r²SCAN by 0.2, apart from two sites in Si₃N₄. Where we compared them, HSE06's gaps of such cells lay from about 1.5 eV under measured ones (SiO₂ and AlN) to about 1 over (Nb₂O₅), so whether a level near an edge is in a real film's gap isn't settled.", "check_against_measurements": "We found no measured level of an identified defect in an amorphous nitride. In HSE06, eleven vertical levels in amorphous oxides were 0.9 eV from measured absorption, photoemission and detrapping energies (root mean square), which misses our bar of 0.6, though an absorption also has the attraction that these leave out. The error in a change was 1.2 eV, against 2.1 for predicting none. HSE06's thermodynamic levels in two silicate glasses failed against redox potentials in melts: under 80% of pairs were in order, and changes were worse than predicting none. A melt compensates each charge and these cells don't, and the errors follow the defect's charge, by about 1 eV for each unit.", "definitions": "A level is the Fermi level at which two relaxed charges are equal in energy, whatever barrier lies between them. A vertical level keeps the atoms of its first charge, and has no attraction between electron and hole. Each method's edges are its own highest filled and lowest empty levels of the same cell with nothing added. They can be tail states, and they and the film's own traps can lie on the miscoordinated atoms that a fast quench leaves. U is the level at which a charge gains an electron less that at which it loses one. It is given only at sites where every carrier is on or beside the defect, and the spin on the Sn changes in both steps with no bond between anions made or broken, so its mean needn't be the difference of the mean levels. A carrier counts as spread if under about half of it lies in a sphere of 15 atoms' volume. So small a cell can't hold a shallow, hydrogen-like state. A state with no unpaired electron is spin-restricted. Each method has its own state of each charge, which is the lowest that it found, except that one with a spread carrier has to be 0.7 eV lower to count, and one with a carrier trapped elsewhere 0.5 eV. Charges that weren't tried can be lower, as the film itself can trap further carriers. A bond is any contact within 0.45 Å of the covalent radii's sum that no third atom bridges at over 80°. Formation energies have the Fermi level at the method's own valence edge, and exchange atoms with grey Sn and fcc Al. They leave out what the glass itself gained, where undoing the defect shows a gain. If the Sn held all the change, its formal valence would be the charge plus 3. An atom's spin or share is that in its Voronoi cell.", "charges_tried": ["+1", "0", "−1"], "site": "2 of 6", "place_angstrom": [2.7, 0.1, 10.37], "bonds_of_the_Al_that_was_there_in_r2scan": "N at 1.87, N at 1.92, N at 1.95, N at 1.96 Å", "the_host_cells_atoms_by_number_of_bonds_in_r2scan": {"Al": {"4": 53, "5": 1}, "N": {"3": 3, "4": 47, "5": 4}}, "structure_before_relaxing_made_from_the_r2scan_host": {"lattice_angstrom": [[10.742, 0.172, 0.075], [0.171, 10.471, 0.019], [0.075, 0.019, 10.5]], "positions_angstrom": {"Al1": [9.69, 9.72, 7.01], "Al2": [7.96, 9.55, 8.85], "Al3": [1.44, 8.72, 1.85], "Al4": [10.16, 3.33, 4.6], "Al5": [1.28, 1.57, 2.38], "Al6": [2.78, 4.2, 3.59], "Al7": [6.83, 9.28, 5.99], "Al8": [10.4, 0.65, 5.07], "Al9": [3.72, 4.51, 6.25], "Al10": [6.94, 7.58, 0.32], "Al11": [4.84, 2.05, 5.24], "Al12": [8.0, 5.12, 9.97], "Al13": [9.15, 7.67, 5.15], "Al14": [3.3, 7.26, 6.69], "Al15": [6.4, 3.87, 7.47], "Al16": [8.23, 5.8, 2.76], "Al17": [6.17, 9.57, 2.76], "Al18": [10.28, 2.61, 10.4], "Al19": [5.05, 0.64, 0.09], "Al20": [1.23, 2.84, 7.43], "Al21": [0.98, 8.17, 5.29], "Al22": [10.29, 7.04, 7.98], "Al23": [7.89, 0.33, 0.85], "Al24": [9.66, 4.16, 7.92], "Al25": [7.35, 6.65, 7.87], "Al26": [6.03, 6.6, 5.17], "Al27": [0.75, 3.98, 2.06], "Al28": [9.0, 8.18, 1.91], "Al29": [2.38, 1.64, 5.2], "Al30": [8.74, 3.0, 1.98], "Al31": [10.61, 9.78, 9.91], "Al32": [7.98, 2.14, 9.49], "Al33": [5.94, 2.25, 2.35], "Al34": [1.61, 10.34, 7.5], "Al35": [5.25, 5.43, 2.08], "Al36": [3.67, 3.27, 0.72], "Al37": [10.5, 6.81, 0.25], "Al38": [5.08, 8.67, 8.66], "Al39": [6.81, 4.18, 4.36], "Al40": [0.39, 6.34, 3.15], "Al41": [6.09, 0.75, 7.74], "Al42": [3.8, 10.45, 2.84], "Al43": [4.26, 8.19, 0.99], "Al44": [1.86, 4.78, 9.13], "Al45": [0.87, 5.23, 5.67], "Al46": [8.82, 1.64, 6.78], "Al47": [7.56, 1.15, 4.05], "Al48": [3.49, 7.35, 3.75], "Al49": [4.03, 9.53, 5.79], "Al50": [2.53, 5.95, 1.22], "Al51": [3.65, 2.29, 8.17], "Al52": [4.74, 5.85, 9.6], "Al53": [2.29, 7.85, 9.4], "N54": [0.79, 4.61, 3.87], "N55": [3.53, 5.72, 2.81], "N56": [0.39, 3.41, 9.02], "N57": [9.34, 7.14, 3.39], "N58": [7.48, 7.48, 6.11], "N59": [5.32, 9.75, 7.14], "N60": [4.55, 7.74, 5.32], "N61": [1.57, 7.81, 3.53], "N62": [0.93, 6.51, 9.1], "N63": [2.83, 3.93, 7.79], "N64": [2.39, 3.09, 2.1], "N65": [3.68, 1.76, 9.99], "N66": [10.7, 3.88, 6.39], "N67": [8.13, 2.98, 7.82], "N68": [7.93, 10.48, 7.16], "N69": [1.64, 9.71, 9.27], "N70": [3.88, 7.24, 8.48], "N71": [10.51, 8.65, 0.97], "N72": [5.34, 3.69, 1.46], "N73": [2.52, 7.71, 0.72], "N74": [2.37, 1.4, 7.1], "N75": [3.26, 4.91, 10.36], "N76": [5.11, 0.66, 1.93], "N77": [10.51, 0.79, 7.04], "N78": [9.68, 8.77, 8.57], "N79": [5.3, 2.29, 7.2], "N80": [2.29, 8.91, 6.43], "N81": [6.5, 5.85, 3.45], "N82": [7.02, 9.94, 4.32], "N83": [5.84, 4.86, 5.97], "N84": [10.11, 9.33, 5.25], "N85": [6.37, 5.2, 8.84], "N86": [0.86, 1.57, 4.19], "N87": [4.47, 8.69, 2.73], "N88": [8.46, 3.47, 0.13], "N89": [6.22, 2.47, 4.19], "N90": [2.58, 5.88, 5.79], "N91": [8.96, 5.8, 8.41], "N92": [6.87, 8.1, 9.02], "N93": [9.37, 0.86, 10.11], "N94": [3.4, 3.2, 4.99], "N95": [10.62, 6.93, 6.13], "N96": [10.56, 2.64, 1.69], "N97": [3.75, 0.51, 4.64], "N98": [8.46, 6.46, 0.81], "N99": [8.97, 1.82, 4.99], "N100": [5.36, 6.72, 0.66], "N101": [0.66, 5.66, 1.41], "N102": [6.74, 0.72, 9.64], "N103": [7.73, 1.5, 2.19], "N104": [7.48, 9.09, 1.38], "N105": [2.2, 10.48, 1.74], "N106": [8.65, 4.13, 3.47], "N107": [4.48, 9.54, 10.19], "Sn108": [2.7, 0.1, 10.37]}}, "gap_in_hse06_ev": 3.49, "gap_in_r2scan_ev": 2.74, "levels": [{"charges": "+1/0", "above_valence_edge_in_hse06_ev": 2.04, "below_conduction_edge_in_hse06_ev": 1.45, "above_valence_edge_in_r2scan_ev": 1.36}, {"charges": "0/−1", "above_valence_edge_in_hse06_ev": 2.05, "below_conduction_edge_in_hse06_ev": 1.44, "above_valence_edge_in_r2scan_ev": 1.48}], "vertical_levels": [{"from_charge": "+1", "to_charge": "0", "above_valence_edge_in_hse06_ev": 3.19, "below_conduction_edge_in_hse06_ev": 0.3}, {"from_charge": "0", "to_charge": "+1", "above_valence_edge_in_hse06_ev": 0.91, "below_conduction_edge_in_hse06_ev": 2.57}, {"from_charge": "0", "to_charge": "−1", "above_valence_edge_in_hse06_ev": 3.19, "below_conduction_edge_in_hse06_ev": 0.29}, {"from_charge": "−1", "to_charge": "0", "above_valence_edge_in_hse06_ev": 0.8, "below_conduction_edge_in_hse06_ev": 2.69}], "u_by_charge_in_hse06_ev": {"0": 0.01}, "states_in_hse06": [{"charge": "+1", "unpaired_electrons": 0, "lowest_of_the_charges_tried_at_fermi_levels": "below 2.04 eV", "formation_energy_in_r2scan_ev": 2.73, "correction_included_in_hse06_ev": 0.38, "bonds_of_the_added_Sn": "N at 2.02, N at 2.08, N at 2.08, N at 2.08 Å", "unpaired_electrons_tried_in_either_method": [0], "starts": {"HSE06": 1, "r²SCAN": 7}, "largest_force_ev_per_angstrom": 0.017, "relaxed_positions_of_atoms_that_moved_over_0.15_angstrom": {"N65": [3.81, 1.85, 9.96]}}, {"charge": "0", "unpaired_electrons": 1, "carriers": "on or beside the defect", "lowest_of_the_charges_tried_at_fermi_levels": "above 2.04 eV and below 2.05 eV", "formation_energy_in_r2scan_ev": 4.09, "bonds_of_the_added_Sn": "N at 2.10, N at 2.16, N at 2.17, N at 2.23 Å", "atoms_with_most_spin": [{"atom": "Sn108", "spin": 0.33}, {"atom": "N65", "spin": 0.16, "from_the_added_atom_angstrom": 2.2, "bonds": "Al at 1.89, Al at 1.89, Al at 1.93, Sn at 2.17 Å"}, {"atom": "N69", "spin": 0.14, "from_the_added_atom_angstrom": 2.1, "bonds": "Al at 1.86, Al at 1.87, Al at 1.91, Sn at 2.10 Å"}, {"atom": "N105", "spin": 0.1, "from_the_added_atom_angstrom": 2.2, "bonds": "Al at 1.85, Al at 1.90, Al at 1.92, Sn at 2.16 Å"}], "unpaired_electrons_tried_in_either_method": [1], "starts": {"HSE06": 1, "r²SCAN": 12}, "largest_force_ev_per_angstrom": 0.017, "relaxed_positions_of_atoms_that_moved_over_0.15_angstrom": {"N65": [3.93, 1.94, 9.94], "N69": [1.55, 9.54, 9.13], "N105": [2.14, 10.44, 1.94], "Sn108": [2.44, 0.4, 10.33]}}, {"charge": "−1", "unpaired_electrons": 0, "carriers": "on or beside the defect", "lowest_of_the_charges_tried_at_fermi_levels": "above 2.05 eV", "formation_energy_in_r2scan_ev": 5.57, "correction_included_in_hse06_ev": 0.0, "bonds_of_the_added_Sn": "N at 2.14, N at 2.17, N at 2.22, Al at 2.81 Å", "unpaired_electrons_tried_in_either_method": [0, 2], "starts": {"HSE06": 1, "r²SCAN": 19}, "largest_force_ev_per_angstrom": 0.031, "relaxed_positions_of_atoms_that_moved_over_0.15_angstrom": {"Al18": [10.48, 2.45, 10.42], "N65": [3.88, 1.92, 9.95], "N69": [1.58, 9.57, 9.16], "N105": [2.13, 10.46, 1.95], "Sn108": [2.1, 0.74, 10.34]}}]}